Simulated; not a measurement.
{"title": "Diffusion of Zr through IrO₂, by Ir vacancies", "series": ["Guests in IrO₂, on the Ir site", "Zr in conducting borides, oxides and phosphides, on a metal's site"], "method": "Plane-wave PAW DFT in our DFT code, in a neutral periodic cell of the ideal crystal, of fixed size, at 0 K, with no zero-point energy or spin–orbit coupling. The learned potentials PET-MAD-S 1.6 and PET-OMat-S 1.0 proposed starting structures, and give none of the values. r²SCAN relaxed them with quicker settings: a 2×2×2 k-mesh, a smearing of 0.2 eV, coarser grids, larger cores for a host's late metals, and plane waves that fade out around 390 eV. r²SCAN's energies are single points at those structures, on a 5×5×5 mesh (interpolated from a coarser one) with that cutoff at 570 eV and a search for lower electronic and magnetic states, and are extrapolated from a smearing of 0.1 eV to none. PBEsol, RPBE and optB86b-vdW gave single points on the coarse mesh, with spin only where r²SCAN has moments and with those structures stretched to each one's own lattice, and take r²SCAN's correction for the mesh.", "search": "As the barrier was high, each potential led a search of its own. In the one that is kept, the potential found 19 forms and tried 174 paths between them. Over both, r²SCAN made 58 relaxations, screened the saddles that could matter by single points, and made 58 climbing-image elastic bands, from bent starts. No saddle's vibrations were calculated. The search allows one vacancy, within 5.7 Å of the guest, and at most one host atom on a wrong site, so it leaves out clusters of vacancies. This is diffusion through the perfect lattice, while in a real film grain boundaries are often much faster.", "definitions": "The migration barrier is the highest saddle of the lowest path found on which the guest can travel without end, over the defect's lowest form. The pair has to travel as a whole, so the vacancy must also get round the guest, or leave it and come back. A binding energy is positive where the two attract. The activation energies are the highest saddle over the lone guest on its site, with and without the cost of making the vacancy, and hold at low temperature while few guests are paired. But where a vacancy costs less than the binding energy, most guests on these sites are paired in equilibrium, so the one with equilibrium vacancies counts from the pair, and equals the migration barrier. Clusters aren't allowed for. A guest that prefers another sort of site has to pay that difference too. A removed host atom goes to a reservoir at either of two limits. Each is where the host meets that pure element (face-centred cubic Ir; O₂ gas) or, if that comes first, where the other element's vacancies cost nothing. Each method has its own limits, which are named as in r²SCAN. These are outer bounds, which ignore antisites, the host's other compounds and any that the guest would form. A relaxation volume is by how much the defect would swell the crystal at a fixed shape (which the bulk modulus also assumes), and directions are on the conventional cell's three axes.", "known_errors": "Against measurements, the main method's activation energies with equilibrium vacancies, taken at a pure element's chemical potential or midway between the two and not at these records' narrower limits, were 51% off on average (2.25 eV, and at worst 101% too high, for Mo in MoSi₂) for 10 cases in TiC, ZrC, NbC, NiAl, MoSi₂, TiSi₂, CoSi₂ and TiN, and 9 were too high. That misses our mark for the values. The other functionals erred alike. The cell's size and the search's limits explain a part. The rest, which wasn't tested, is probably that real samples are off stoichiometry, and diffuse by clusters of defects or along boundaries. So diffusion in a real film may be many decades faster. The barrier wasn't checked apart from the other terms. In tests, a final mesh 1.6 times as dense moved 9 barriers by 0.01 eV on average (0.4% of their size, and 0.03 eV at most), and 21 vacancies' formation energies by 0.03 eV on average (1.4% of their size, and 0.13 eV at most). Cells of twice the size moved 14 barriers by 0.09 eV on average (3.0% of their size, and 0.39 eV at most), and 12 vacancies' formation energies by 0.07 eV on average (2.3% of their size, and 0.29 eV at most). VASP in our DFT code's place moved 7 barriers by 0.01 eV on average (0.3% of their size, and 0.02 eV at most), and 4 vacancies' formation energies by 0.01 eV on average (0.3% of their size, and 0.02 eV at most). The search can miss a lower path or form. Of 53 routes that a test searched again, twice as hard and with other potentials, 4 ended with a saddle or a resting form over 0.1 eV lower, and 2 with one that much higher, by up to 23% of the barrier. Binding energies are less sure in proportion. The denser mesh moved 7 of them by 0.03 eV on average (9% of their size, and 0.06 eV at most), and the larger cells moved 10 by 0.04 eV (10%, and 0.14 eV at most).", "doubts": ["Some of these results are doubtful; see the notes after them."], "host": {"name": "IrO₂", "structure": "rutile", "space_group": "P4_2/mnm (136)", "r²SCAN lattice constants, Å": [4.488, 4.488, 3.161], "r²SCAN bulk modulus, GPa": 305, "supercell": "144 sites, at least 12.69 Å from their images", "formation energy, eV per atom": {"r²SCAN": -0.95, "PBEsol": -0.88, "RPBE": -0.61, "optB86b-vdW": -0.95}, "r²SCAN mean Bader charges, e": {"Ir": 1.86, "O": -0.93}, "r²SCAN chemical potentials, in eV from the pure elements'": {"Ir-rich": {"Ir": 0.0, "O": -1.43}, "O-rich": {"Ir": -2.86, "O": 0.0}}}, "values": {"migration barrier, eV": {"r²SCAN": 4.99, "PBEsol": 4.9, "RPBE": 4.11, "optB86b-vdW": 4.74}, "vacancy's formation energy, eV": {"against pure Ir": {"r²SCAN": 3.88, "PBEsol": 2.99, "RPBE": 2.2, "optB86b-vdW": 3.08}, "Ir-rich": {"r²SCAN": 3.88, "PBEsol": 2.99, "RPBE": 2.2, "optB86b-vdW": 3.08}, "O-rich": {"r²SCAN": 1.02, "PBEsol": 0.34, "RPBE": 0.38, "optB86b-vdW": 0.24}}, "activation energy with equilibrium vacancies, eV": {"Ir-rich": {"r²SCAN": 8.63, "PBEsol": 7.62, "RPBE": 6.25, "optB86b-vdW": 7.57}, "O-rich": {"r²SCAN": 5.78, "PBEsol": 4.97, "RPBE": 4.43, "optB86b-vdW": 4.74}}, "binding energy of the lowest pair, eV": {"r²SCAN": 0.24, "PBEsol": 0.27, "RPBE": 0.05, "optB86b-vdW": 0.25}, "activation energy at a fixed concentration of vacancies, eV": {"r²SCAN": 4.75, "PBEsol": 4.63, "RPBE": 4.05, "optB86b-vdW": 4.49}, "r²SCAN binding energy of a pair 5.49 Å apart, partly with the quicker settings, eV": 0.02, "the path's highest hop that moves the guest": {"in which": "the guest moves 2.66 Å", "its top over the lowest pair, eV": {"r²SCAN": 2.71, "PBEsol": 2.6, "RPBE": 2.27, "optB86b-vdW": 2.6}}, "directions": "That barrier is for travel along [0 0 1] or any equivalent. A vacancy that goes further than 5.7 Å from the guest wasn't tried, and might open more directions at that barrier.", "migration barrier in all three dimensions (an upper bound), eV": {"r²SCAN": 5.09, "PBEsol": 4.9, "RPBE": 4.18, "optB86b-vdW": 4.74}, "agreement": "r²SCAN, PBEsol, RPBE and optB86b-vdW put the migration barrier from 4.11 to 4.99 eV, a spread of 18% of r²SCAN's value."}, "rates": {"about": "Each is log₁₀ of a rate in s⁻¹, as ν exp(−E/kT) with that functional's energy. ν is 4.6 THz, the frequency in a sine-shaped well of the limiting hop's r²SCAN height, length and mass. That leaves out the entropy and the number of equivalent hops, which can add two or more decades, and an error of 0.1 eV is 0.75 decades at 400 °C.", "one pair's passages over the highest saddle": {"100 °C": {"r²SCAN": -54.7, "PBEsol": -53.5, "RPBE": -42.8, "optB86b-vdW": -51.4}, "400 °C": {"r²SCAN": -24.7, "PBEsol": -24.0, "RPBE": -18.1, "optB86b-vdW": -22.9}, "800 °C": {"r²SCAN": -10.8, "PBEsol": -10.3, "RPBE": -6.6, "optB86b-vdW": -9.6}}}, "the lowest form, in r²SCAN": {"form": "The guest is on a site of Ir, 0.44 Å from its centre. Empty site: Ir (3.1 Å from the guest).", "guest's nearest atoms' distances, Å": {"O": [1.94, 2.05, 2.06, 2.06, 2.14, 2.39]}, "guest's Bader charge, e": 2.65, "guest's Bader volume, Å³": 10.1, "guest's moment, μB": 0.0, "relaxation volume, Å³": 0.3, "atoms around the guest (x y z from it, Å)": "O -0.69 0.69 1.68; O -0.61 0.61 -1.86; O 1.71 1.14 -0.19; O -1.14 -1.71 -0.19; O 1.14 -1.14 1.40; O 1.14 -1.14 -1.76; O -1.01 2.76 -0.26; O -2.76 1.01 -0.26; Ir 0.30 -0.30 3.01; Ir -1.99 1.99 -1.75; Ir 0.30 -0.30 -3.35"}, "the highest saddle, in r²SCAN": {"on a hop in which": "an atom of Ir moves 1.72 Å", "that atom's nearest atoms' distances, Å": {"O": [1.76, 1.89, 1.94, 2.14]}, "guest's nearest atoms' distances, Å": {"O": [2.04, 2.05, 2.05, 2.06, 2.07, 2.08]}, "guest's Bader charge, e": 2.7, "guest's Bader volume, Å³": 9.8, "guest's moment, μB": 0.0, "relaxation volume, Å³": 8.4, "atoms around the guest (x y z from it, Å)": "O -0.93 0.81 1.62; O 1.48 1.42 0.00; O -1.43 -1.47 0.01; O -0.87 0.87 -1.65; O 0.92 -0.97 1.57; O 0.93 -0.91 -1.63; Ir 0.01 -0.13 3.14; Ir 0.04 -0.02 -3.19; O -3.09 1.33 -0.01; O -1.40 3.07 0.03; O 3.15 -1.41 0.00; O 1.45 -3.14 -0.01"}, "path": {"about": "Energies here are r²SCAN's with the quicker settings, over form A, which is the lowest with the final ones. These hops can be repeated without end, and each round advances the guest by 3.16 Å along [0 0 1] on average.", "forms": {"A": {"energy, eV": 0.0, "form": "The guest is on a site of Ir, 0.44 Å from its centre. Empty site: Ir (3.1 Å from the guest)."}, "B": {"energy, eV": 2.02, "form": "The guest is on a site of Ir, 0.33 Å from its centre. Empty or shared sites: Ir (3.2 Å from the guest), Ir (5.2 Å from the guest). An atom of Ir (3.6 Å from the guest) lies off the sites, 1.83 Å from an atom of O."}, "C": {"energy, eV": 0.22, "form": "The guest is on a site of Ir, 0.01 Å from its centre. Empty site: Ir (5.5 Å from the guest)."}, "D": {"energy, eV": 2.52, "form": "The guest is on a site of Ir, 0.05 Å from its centre. Empty or shared sites: Ir (5.5 Å from the guest), Ir (5.7 Å from the guest). An atom of Ir (5.8 Å from the guest) lies off the sites, 1.84 Å from an atom of O."}, "E": {"energy, eV": 4.68, "form": "The guest is on a site of Ir, 0.02 Å from its centre. Empty or shared sites: Ir (5.5 Å from the guest), Ir (5.7 Å from the guest). An atom of Ir (4.3 Å from the guest) lies off the sites, 1.8 Å from an atom of O."}, "F": {"energy, eV": 0.19, "form": "The guest is on a site of Ir, 0.04 Å from its centre. Empty site: Ir (5.7 Å from the guest)."}, "G": {"energy, eV": 2.66, "form": "The guest is on a site of Ir, 0.19 Å from its centre. Empty or shared sites: Ir (3.1 Å from the guest), Ir (5.7 Å from the guest). An atom of Ir (3.5 Å from the guest) lies off the sites, 1.84 Å from an atom of O."}, "H": {"energy, eV": 0.13, "form": "The guest is on a site of Ir, 0.25 Å from its centre. Empty site: Ir (2.9 Å from the guest)."}}, "hops": [{"from": "A", "to": "B", "in which": "an atom of Ir moves 2.3 Å", "top, eV": 4.66}, {"from": "B", "to": "C", "in which": "an atom of Ir moves 1.31 Å", "top, eV": 2.97}, {"from": "C", "to": "D", "in which": "an atom of Ir moves 1.26 Å", "top, eV": 3.4}, {"from": "D", "to": "E", "in which": "an atom of Ir moves 1.72 Å", "top, eV": 5.0}, {"from": "E", "to": "F", "in which": "an atom of Ir moves 1.82 Å", "top, eV": 4.96}, {"from": "F", "to": "G", "in which": "an atom of Ir moves 1.28 Å", "top, eV": 3.53}, {"from": "G", "to": "H", "in which": "an atom of Ir moves 2.35 Å", "top, eV": 4.69}, {"from": "H", "to": "H", "in which": "the guest moves 2.66 Å", "top, eV": 2.72}, {"from": "H", "to": "G", "in which": "an atom of Ir moves 2.35 Å", "top, eV": 4.69}, {"from": "G", "to": "F", "in which": "an atom of Ir moves 1.28 Å", "top, eV": 3.53}, {"from": "F", "to": "E", "in which": "an atom of Ir moves 1.82 Å", "top, eV": 4.96}, {"from": "E", "to": "D", "in which": "an atom of Ir moves 1.72 Å", "top, eV": 5.0}, {"from": "D", "to": "C", "in which": "an atom of Ir moves 1.26 Å", "top, eV": 3.4}, {"from": "C", "to": "B", "in which": "an atom of Ir moves 1.31 Å", "top, eV": 2.97}, {"from": "B", "to": "A", "in which": "an atom of Ir moves 2.3 Å", "top, eV": 4.66}, {"from": "A", "to": "A", "in which": "an atom of Ir moves 3.14 Å", "top, eV": 4.7}]}, "notes_on_the_results": {"doubts": ["The final run for another saddle fell 0.11 eV into another electronic or magnetic state, and the atoms weren't relaxed again."]}, "run_times": ["r²SCAN relaxation of the perfect supercell, in our DFT code (144 atoms): 59 s on 16 vCPUs (AMD EPYC).", "r²SCAN single points at the full cutoff, on the fine mesh with a search for lower electronic states, and on the coarse mesh, in our DFT code, 2 runs (143 to 144 atoms): 539 to 2,387 s each on 32 vCPUs (AMD EPYC).", "single points in PBEsol, RPBE, optB86b-vdW, in our DFT code, 2 runs (143 to 144 atoms): 159 to 240 s each on 8 vCPUs (AMD EPYC).", "relaxations of a reference crystal or molecule in each functional, in our DFT code, 8 runs (1 to 6 atoms): 8 to 46 s each on 8 vCPUs (AMD EPYC, Intel Xeon).", "a search for forms and paths with the learned potential PET-MAD-S 1.6, which only proposes structures (143 atoms): 4,449 s on 8 vCPUs (AMD EPYC).", "a stretch of the search for the lowest path, which is many r²SCAN relaxations and elastic bands, in our DFT code, 2 runs (143 atoms): 690 to 1,467 s each on one H100.", "a search for forms and paths with the learned potential PET-OMat-S 1.0, which only proposes structures (143 atoms): 3,585 s on 8 vCPUs (AMD EPYC).", "r²SCAN single points at the full cutoff, on the fine mesh with a search for lower electronic states, and on the coarse mesh, in our DFT code, 9 runs (143 to 144 atoms): 51 to 217 s each on one H100.", "single points in PBEsol, RPBE, optB86b-vdW, in our DFT code, 2 runs (143 to 144 atoms): 22 to 230 s each on one H100.", "a search for single sites' forms with the learned potential PET-MAD-S 1.6, which only proposes structures, 2 runs (143 to 144 atoms): 214 to 1,328 s each on 4 vCPUs (AMD EPYC).", "r²SCAN relaxations of one site, in our DFT code, 2 runs (143 to 144 atoms): 71 to 80 s each on 8 vCPUs (AMD EPYC, AMD EPYC 9755)."]}